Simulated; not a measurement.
{"formula": "Mg2ZrPt9", "space_group": "P4/mmm", "property": "relaxed structure and formation energy", "method": {"name": "r²SCAN", "program": "our DFT code", "known_error": "On alloys and other crystals with few anions or none in our tests, it missed measured formation enthalpies by 0.05 eV per atom and volumes by 1.5% on average. Its competing phases and elements may have used any of our builds. Put on one zero, their energies agreed within 0.13 meV per atom in nine of ten, but about one magnetic run in fifty ended in another state."}, "notes": ["A learned potential took the relaxation's first steps, and DFT finished it. No distortion of lower symmetry was looked for, except any that an order of spins or orbitals brings, so the crystal may be unstable against one.", "The values with spin–orbit coupling rest on a further run, with no atom moved. All the others leave it out. In our tests on six compounds, our DFT code and VASP differed by 0.01 eV per atom on average in the coupling's effect on the formation energy.", "The hull is built from a list of measured and predicted phases of these elements, in the same method. Most of those were relaxed by a learned potential and then loosely by DFT, which in a few left the potential's cell as it was.", "In our tests the cohesive energies of 22 transition metals missed by 0.4 eV per atom on average, and a compound carries its elements' errors in proportion.", "The states at the Fermi level are averaged over about 0.1 eV.", "A label such as Pt1 counts that element's sites, in the structure's order.", "The formation energy is relative to hcp Mg, ω-Zr (lower in r²SCAN than its usual form) and fcc Pt.", "Our list of phases has no other structure of this formula, so none was compared."], "values": {"formation_energy_eV_per_atom": -0.804, "energy_above_hull_meV_per_atom": 7, "cohesive_energy_eV_per_atom": 5.82, "band_gap_eV": 0.0, "states_at_fermi_level_per_eV_per_atom": 0.73, "unenhanced_sommerfeld_coefficient_mJ_per_K2_per_mol_of_atoms": 1.72, "density_g_per_cm3": 16.9, "volume_Å3_per_atom": 15.52, "magnetic_order": "none", "formation_energy_with_spin_orbit_eV_per_atom": -0.775, "band_gap_with_spin_orbit_eV": 0.0, "states_at_fermi_level_with_spin_orbit_per_eV_per_atom": 0.75, "dimensions_of_bonding": 3, "is_polar": false, "nearest_neighbours_Å": {"Mg–Pt": 2.76, "Pt–Pt": 2.78, "Zr–Pt": 2.8}, "neighbours": {"Mg": "12 Pt (4 at 2.76 and 8 at 2.81 Å) [cuboctahedron]", "Zr": "12 Pt (4 at 2.80 and 8 at 2.82 Å) [cuboctahedron]", "Pt1": "4 Zr at 2.80 Å and 8 Pt at 2.82 Å [cuboctahedron]", "Pt2": "4 Mg at 2.76 Å and 8 Pt (4 at 2.78 and 4 at 2.80 Å) [cuboctahedron]", "Pt3": "8 Pt at 2.78 Å and 4 Mg at 2.81 Å [cuboctahedron]", "Pt4": "8 Pt (2 at 2.78, 4 at 2.80 and 2 at 2.82 Å), 2 Mg at 2.81 Å and 2 Zr at 2.82 Å [cuboctahedron]"}, "shortest_distances_of_other_pairs_Å": {"Mg–Mg": 3.83, "Zr–Zr": 3.97}, "lowest_mixture_of_other_formulas": [{"formula": "MgZrPt6", "space_group": "P4/mmm", "share_of_atoms": 0.667, "formation_energy_eV_per_atom": -0.904, "structure_is_from": "Alexandria"}, {"formula": "MgPt3", "space_group": "Pm-3m", "share_of_atoms": 0.333, "formation_energy_eV_per_atom": -0.625, "structure_is_from": "the Materials Project"}], "energy_above_that_mixture_meV_per_atom": 7}, "structure": {"cell": {"a": 3.967, "c": 11.834}, "sites": [["Mg", "2g", 0, 0, 0.3382], ["Zr", "1a", 0, 0, 0], ["Pt", "1c", 0.5, 0.5, 0], ["Pt", "2e", 0, 0.5, 0.5], ["Pt", "2h", 0.5, 0.5, 0.3351], ["Pt", "4i", 0, 0.5, 0.17]], "relaxed_in": "r²SCAN", "before_relaxation": {"source": "a calculated one from the Alexandria database", "space_group": "P4/mmm", "cell": {"a": 3.997, "c": 11.934}, "sites": [["Mg", "2g", 0, 0, 0.3379], ["Zr", "1a", 0, 0, 0], ["Pt", "1c", 0.5, 0.5, 0], ["Pt", "2e", 0, 0.5, 0.5], ["Pt", "2h", 0.5, 0.5, 0.3349], ["Pt", "4i", 0, 0.5, 0.1699]]}}, "notes_on_the_results": {"notes": ["The relaxed crystal is itself among the listed phases, one from Alexandria.", "No lower state came from starting with parallel or opposed spins."]}, "run_times": {"relaxation_and_ground_state": ["The learned potential PET-MAD, first guess at the structure, which DFT may not use (12 atoms): 12 s on 4 vCPUs (AMD EPYC).", "Our DFT code, r²SCAN single point, 10 runs (12 atoms): from 9 s (243 k-points, light settings) to 26 s (243 k-points, spin-polarised, light settings) on 4 vCPUs (AMD EPYC), summing to 2.9 min.", "Our DFT code, r²SCAN single point, 2 runs (12 atoms, 243 k-points, spin-polarised, light settings): 9 to 17 s each on 16 vCPUs (AMD EPYC).", "Our DFT code, r²SCAN relaxation, 2 runs (12 atoms): 10 s (196 k-points, 5 steps) and 12 s (486 k-points, 4 steps) on 16 vCPUs (AMD EPYC).", "Our DFT code, r²SCAN single point with band energies (12 atoms, 256 k-points, bands at 126 k-points): 11 s on 16 vCPUs (AMD EPYC).", "Our DFT code, r²SCAN single point with density of states (12 atoms, 150 k-points, 1,200-point k-mesh for the density of states): 7 s on 16 vCPUs (AMD EPYC).", "Our DFT code, r²SCAN+SOC single point with density of states (12 atoms, 150 k-points, 1,200-point k-mesh for the density of states): 37 s on 16 vCPUs (AMD EPYC).", "Together these used 40 vCPU-minutes."]}}